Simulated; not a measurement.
{"film": "amorphous In–Sn oxide (In:Sn = 5:1)", "defect": "an oxygen vacancy", "series": "Oxygen vacancies in amorphous In–Sn oxide (In:Sn = 5:1), from site to site", "method": "Plane-wave PAW DFT in our DFT code, at the one k-point (¼, ¼, ¼) and at the film's own fixed lattice. r²SCAN found the structures, with the middle of a smooth cutoff at 330 eV in the searches and then at 540 eV. HSE06, DD-PBE0 and HISS are single points at those structures, at 510 eV. DD-PBE0 has 1/ε∞ = 0.242 of exact exchange, by the film's calculated ε∞, and HISS is a double range-separated hybrid. An even number of electrons was relaxed without spin, and then tested for a lower magnetic state in r²SCAN, but in the hybrids only at saddles with a narrow gap. \"HSE06, relaxed\" is no single point, but has each structure converged again in HSE06. At each charge DFT relaxed starting structures about the site, and for a full shell that stayed there a learned potential proposed more. The lowest form at the site was taken, which needn't be the lowest in the cell. Where hops were searched, it then settled, step by step, into any lower minimum that it reaches with its electrons kept, either over less than 0.2 eV or, if that minimum is no hop away, by a way no higher than its lowest hop. Values are for the settled form unless they say otherwise. A vacancy lies at that O site of the perfect film which is left over when all O are matched to those by the least movement, so it can move while trapped electrons stay on some of the same metals. An ionised one often settles at another site, and its main level then includes that move. Annealing, which wasn't done, would let an ionised one find lower sites and the glass close up further about it, and so raise its levels. Where no other start held two electrons, some moved metals or an O by 1 to 3 Å to make room for them, and how fast such a form arises is unknown. A formation energy has the Fermi level at the conduction edge, counts O from ½O₂ and H from ½H₂ at rest, and has Kumagai and Oba's correction for a charge's images. A level (q/q′) is the Fermi level at which those charges tie. Levels are counted from the same method's conduction edge in the perfect cell, with its atoms at rest, so a negative one is in the gap and a positive one in the band. That edge is at Γ, from a 2×2×2 mesh. Electrons that spread over more than a quarter of the atoms are the band's, and give no value. Atoms' shares and charges, lengths and harmonic wavenumbers are r²SCAN's. A free energy adds the ideal gas and three modes for each atom that comes or goes, and no other change in the film's vibrations or edges. To see whether the glass itself had relaxed, each full shell's form was undone, with any missing O put back in the best of up to 25 holes. A form one hop away wasn't, and may include such a gain. It's the end of one of the lowest few hops, and others may end lower. A metal counts as bonded to O and to H within 2.65 and 2.45 Å for In and 2.6 and 2.35 Å for Sn. A bond to O is broken or made if it passes that by 0.15 Å on both sides. Coordinates are in Å from the O, the vacant site, the H or the middle of two H.", "film's_making": "The film is modelled by 6 cubic and periodic cells of 155 atoms, with no surface and no hydrogen of their own. They're fully oxidised (In at +3, Sn at +4), so no cation dopes them, and they have no carriers. A learned potential cooled each from a melt, at 30 K/ps from 1,900 to 700 K, at no pressure. Its cations began mixed at random, and cells so small can't show whether they would separate. 3 more of this film's cells were dropped for beginning to crystallise. r²SCAN relaxed the cells to zero pressure, though a cube keeps a shear stress, mostly of 1 to 2 GPa, and aged them: it put a vacancy (neutral, and +2) or a proton at each O, or a hydride beside each metal atom, relaxed, undid that and relaxed again, and kept forms that were over 0.04 eV lower with no O–O or metal–metal bond. A wider search can still find lower ones. A sputtered or ALD film isn't made so, and its structure may differ.", "known_errors": "A random sample of defects was repeated, across some tens of amorphous oxides of In or Sn with various other cations. At the same structures, 34 r²SCAN levels differed in VASP by 0.03 eV, and 70 formation energies by 0.05 (root mean squares; 2 and 4% of the gap). From each method's conduction edge, 136 levels lay on average 0.53 eV higher in r²SCAN than in the RPA with G₀W₀'s edge, and 0.38 higher in HSE06 (20 and 14% of G₀W₀'s gap). DD-PBE0's and HISS's differed from the RPA's by 2 and 4% of it (root mean squares), though their gaps are 19 and 23% wider. None of those was a one-electron level, or that of a hydroxyl's own search. The following tests are of the same methods in amorphous In–Ga–Zn oxides, and not in this film. At 34 sites r²SCAN's search was repeated with twice the effort and another seed. Of their 60 forms, 49 kept their energy within 0.05 eV. Seven came out lower, by up to 0.4 eV (about 30% of r²SCAN's gap), and four higher, by up to 0.75. Forms in five compositions were relaxed again in cells eight times as large, in r²SCAN at the lower cutoff and with no new search. Some bare vacancies then gave their electrons to the band, and fell by 0.4 to 1.5 eV (30% of r²SCAN's gap or more), so the small cell can hold forms that a film wouldn't. They were all three neutral ones whose filled level lay within 0.3 eV of the conduction edge, three of 13 from there to 0.7, and seven of nine at +1 within 0.6, but none of 13 deeper forms. With electrons kept at the defect, 39 levels moved by 0.05 eV (root mean square; 4% of that gap), and 81 formation energies by 0.06, but 20 others, in which more than five atoms move over 0.5 Å, by 0.18 (15%). Where the ionised vacancy barely stays at its site, how far it settles depends on the search. ", "lab_check": "Nothing that this method gives for defects in this film has been checked against measurements. Against six measured amorphous oxides with Sn or Mg, HSE06's gaps were on average 31% too narrow, and HISS's and DD-PBE0's 12 and 15% off (root mean squares). What follows is of the same method in oxides of In, Ga and Zn alone. We found no measured thermodynamic level or formation energy of this defect in an amorphous film, so those and their trends with composition are unchecked. In crystalline ZnO, each method makes the vacancy deep, with no stable +1 charge, as is observed. Its filled level's depth there was 32% (1.0 eV) less than its absorption peak's energy in HSE06, which misses our bar of 0.8 eV, and 9 to 11% less in DD-PBE0 and HISS. With no bar set, 53 neutral vacancies' filled levels in amorphous InGaZnO₄ were compared with the mean optical depths of states in two sorts of transistor, which were put down to vacancies only by comparison with DFT. On average HSE06's were 17 and 31% too shallow, DD-PBE0's 36 and 13% too deep, and HISS's within 15%. HSE06's gap of amorphous InGaZnO₄ is 21% under measured ones, and DD-PBE0's and HISS's are 8 to 9% over.", "cell": {"atoms": "In50 Sn10 O95", "side_Å": 12.59, "film's_density_g/cm³": 6.92}, "site": "cell 2, site 97 (In3Sn), an O that was chosen at random, apart from its cell's others", "that_O_in_the_perfect_film": {"its_metals_(and_how_many_O_each_has)": "In at 2.21 Å (6 O), In at 2.21 Å (6 O), In at 2.24 Å (6 O), Sn at 2.25 Å (6 O)", "Bader_charge_e": -1.28, "electron's_potential_energy_over_the_mean_at_O_eV": -0.24, "atoms_within_3.5_Å_xyz": "O 0.00 0.00 0.00; In -1.52 -1.20 -1.05; In 2.21 0.13 -0.09; In -0.18 -0.59 2.16; Sn -1.24 1.85 0.33; O 0.31 2.18 1.56; O -2.51 0.80 -0.94; O -2.05 0.74 1.81; O 2.06 -0.38 2.01; O -0.32 -2.83 -0.65; O 2.14 2.22 -1.05; O -0.85 2.84 -1.41; O 2.61 -2.13 -0.17; O 0.68 -2.59 2.16; O 1.18 -1.46 -2.88"}, "cell's_gap_eV": {"r²SCAN": 0.84, "HSE06": 1.75, "DD-PBE0": 2.36, "HISS": 2.68, "HSE06, relaxed": 1.82}, "calculated_static_permittivity_in_the_correction": 17.0, "charges": [{"charge": "+2", "starting_structures": "28, of which 11 went to another place or bonding", "has_settled_at_another_O_site": {"its_metals_(and_how_many_O_each_has)": "In at 2.11 Å (6 O), In at 2.15 Å (6 O), In at 2.20 Å (6 O), Sn at 2.21 Å (6 O)", "Bader_charge_e": -1.29, "electron's_potential_energy_over_the_mean_at_O_eV": 0.22}, "from_the_chosen_site_Å": 3.57, "film's_change": {"furthest_move": "O by 3.64 Å", "move_over_0.5_Å": "2 O", "bonds_broken": "3 In–O and 1 Sn–O", "bonds_made": "5 In–O and 1 Sn–O"}, "atoms_within_3.5_Å_xyz": "In -1.01 1.85 -0.08; O -1.68 -1.41 0.76; O 0.40 -1.14 -1.99; O -1.63 0.52 -1.69; Sn -1.54 -1.53 -1.26; O 0.86 -2.35 0.63; In 2.03 0.46 -1.60; O 0.75 2.16 -1.30; In -0.41 -0.48 2.58; O -1.45 1.26 1.93; O 0.61 2.53 1.25; O 1.58 -0.09 2.42; O 2.93 -1.23 -0.86; In 1.56 -2.83 -1.27", "formation_energy_eV": {"r²SCAN": 1.02, "HSE06": 0.99, "DD-PBE0": 1.55, "HISS": 2.01, "HSE06, relaxed": 1.09}, "of_which_the_images'_correction_in_r²SCAN_eV": 0.31, "a_lower_form_one_hop_away": {"hop": "the vacancy moves", "barrier_in_r²SCAN_eV": 0.99, "formation_energy_eV": {"r²SCAN": 0.48, "HSE06": 0.81, "DD-PBE0": 1.33, "HISS": 2.25, "HSE06, relaxed": 0.91}}, "formation_energy_at_the_chosen_site,_before_it_settles_eV": {"r²SCAN": 2.34, "HSE06": 2.3, "DD-PBE0": 2.86, "HISS": 3.26, "HSE06, relaxed": 2.42}}, {"charge": "+1", "starting_structures": "7, of which 5 gave electrons to the conduction band", "trapped_electrons": {"of_the_highest_filled_level": "In with 4 O has 27% (and gains 0.64 e), In with 5 O has 6% (and gains 0.13 e)", "closest_of_those_metals": "In–In at 3.11 Å, against 3.41 in the perfect film"}, "film's_change": {"furthest_move": "In by 3.74 Å", "move_over_0.5_Å": "12 In and 23 O", "bonds_broken": "23 In–O and 1 Sn–O", "bonds_made": "21 In–O"}, "trapped_electrons'_Kohn–Sham_level_eV": {"r²SCAN": -0.89, "HSE06": -1.46, "DD-PBE0": -2.06, "HISS": -2.18, "HSE06, relaxed": -1.36}, "formation_energy_eV": {"r²SCAN": 5.17, "HSE06": 5.0, "DD-PBE0": 5.29, "HISS": 5.76, "HSE06, relaxed": 5.02}, "of_which_the_images'_correction_in_r²SCAN_eV": 0.09}, {"charge": "0", "starting_structures": "78, of which 52 gave electrons to the conduction band, 3 trapped their charge elsewhere in the film and 4 went to another place or bonding", "trapped_electrons": {"of_the_highest_filled_level": "In with 4 O has 26% (and gains 0.96 e), In with 5 O has 7% (and gains 0.20 e)", "closest_of_those_metals": "In–In at 2.88 Å, against 3.41 in the perfect film"}, "film's_change": {"furthest_move": "In by 3.64 Å", "move_over_0.5_Å": "12 In and 20 O", "bonds_broken": "24 In–O and 1 Sn–O", "bonds_made": "21 In–O"}, "atoms_within_3.5_Å_xyz": "In 1.03 0.28 -1.36; In -1.33 -1.32 -0.97; O 0.15 1.96 1.24; In -0.16 -0.94 2.27; Sn -1.44 2.02 0.03; O -1.93 -1.13 1.13; O -2.46 0.58 -1.04; O 2.17 -0.58 2.18; O -0.24 -3.10 -0.70; O 2.07 2.26 -1.12; In 3.26 -0.38 0.40; O -0.86 2.66 -1.81; O 1.28 -1.63 -2.68", "trapped_electrons'_Kohn–Sham_level_eV": {"r²SCAN": -0.56, "HSE06": -1.08, "DD-PBE0": -1.68, "HISS": -1.67}, "formation_energy_eV": {"r²SCAN": 4.8, "HSE06": 4.4, "DD-PBE0": 4.42, "HISS": 4.73}}], "level_(+2/0)_from_the_conduction_edge_eV": {"r²SCAN": 1.89, "HSE06": 1.71, "DD-PBE0": 1.44, "HISS": 1.36}, "that_level_with_the_lower_forms_one_hop_away_eV": {"r²SCAN": 2.16, "HSE06": 1.8, "DD-PBE0": 1.55, "HISS": 1.24}, "stable_charge_at_the_conduction_edge,_before_any_hop": {"r²SCAN": "+2", "HSE06": "+2", "DD-PBE0": "+2", "HISS": "+2"}, "those_methods_agree_on_it": true, "levels_with_every_charge_at_the_chosen_site_eV": {"(+2/0)": {"r²SCAN": 1.23, "HSE06": 1.05, "DD-PBE0": 0.78, "HISS": 0.73}, "(+2/+1)": {"r²SCAN": 2.83, "HSE06": 2.71, "DD-PBE0": 2.44, "HISS": 2.5, "HSE06, relaxed": 2.6}, "(+1/0)": {"r²SCAN": -0.37, "HSE06": -0.6, "DD-PBE0": -0.87, "HISS": -1.03}}, "correlation_energy_U_there,_the_second_electron's_level_less_the_first's_eV": {"r²SCAN": -3.2, "HSE06": -3.3, "DD-PBE0": -3.31, "HISS": -3.54}, "repeats": [{"method": "r²SCAN in VASP 6.6.1, with its usual PAW potentials (In_d, Sn_d, O and H), at 600 eV and at the same k-point and structures. Where a filled level lies within 0.5 eV of the conduction edge, the lower of a singlet and a triplet is taken. A charged cell's PBEsol start warns of BRMIX, as it begins from neutral atoms. The gases, the alignment, the gap and the edge are VASP's own, the last two from a run at Γ alone.", "cell's_gap_eV": 0.8, "formation_energy_by_charge_eV": {"+2": 1.13, "0": 4.93}, "level_(+2/0)_from_the_conduction_edge_eV": 1.9}], "notes": ["At charge 0, relaxing in HSE06 led to another structure, with a move of 0.7 Å, so that has no value.", "At charge 0, a start whose charge was trapped further off, and so doesn't count as this defect's, lay 0.4 eV lower in the search.", "At charge 0, the first starts gave no form, so further ones moved metals or an O by 1 to 3 Å, and how fast this one arises is unknown.", "At charge 0, a start in which the vacancy went to another site lay 2.3 eV lower in the search.", "At charge 0, the film doesn't go back once the defect is undone, but in r²SCAN stays 1.49 eV over where it began."], "note_on_the_runs": "A run of rough relaxations has up to four, with the time of all and the steps of the longest.", "run_times": ["rough r²SCAN relaxations of a search, in our DFT code, 52 runs (154 to 155 atoms): 47 to 1,436 s each on 4 vCPUs (AMD EPYC, AMD EPYC 9755, Intel Xeon).", "relaxations with a learned potential, and not DFT, 2 runs (154 atoms): 8 s each on one shared H100.", "r²SCAN relaxation and single point, in our DFT code, 7 runs (154 to 155 atoms): 148 to 1,401 s each on 8 vCPUs (AMD EPYC, AMD EPYC 9755, Intel Xeon).", "single points in HSE06, DD-PBE0, HISS, with the search for lower states, in our DFT code, 5 runs (154 to 155 atoms): 35 to 129 s each on one H100.", "HSE06 relaxation and single point, in our DFT code, 5 runs (154 to 155 atoms): 20 to 57 s each on one H100.", "the molecule O₂ in each method, in our DFT code (2 atoms): 290 s on 8 vCPUs (AMD EPYC).", "r²SCAN force constants by finite differences, in our DFT code (155 atoms): 208 s on 8 vCPUs (AMD EPYC 9755).", "single points in r²SCAN, HSE06, DD-PBE0, HISS, with the search for lower states, in our DFT code (155 atoms): 3,562 s on 32 vCPUs (AMD EPYC 9755).", "single points in HSE06, with the search for lower states, in our DFT code (155 atoms): 1,175 s on 32 vCPUs (AMD EPYC 9755)."]}